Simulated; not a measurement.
{"formula": "TmNiC2", "space_group": "Amm2", "property": "electric field gradients and quadrupole couplings", "method": {"name": "r²SCAN", "program": "our DFT code", "known_error": "In our tests on 74 crystals, 83 quadrupole couplings of various elements lay typically 10% from the measured ones, and within 25% four times in five, though small ones can be far off."}, "notes": ["The gradients are for atoms at rest. Vzz is the tensor's principal value of largest size. A coupling is the size of eQVzz/h, for the isotope's tabulated quadrupole moment Q (Stone, IAEA, INDC(NDS)-0833, 2021).", "The gradient at Ni is less sure than the known error says. In our repeats of gradients over 0.3 × 10²¹ V/m² that passed our other checks, our DFT code's and VASP's sizes differed by over a quarter at 17 of 48 sites of Ni and 12 of 44 of Ir, against 4% of all others.", "In our tests on five metals of lanthanides with 4f in the core, each relaxed in both codes, our DFT code's and VASP's gradients at atoms other than the lanthanide and Pt differed by up to a quarter, and small ones and their asymmetries by more.", "Any hyperfine field from the 4f moments of Tm is left out.", "The remaining notes are on the crystal's structure and ground state.", "Tm is calculated as trivalent, with its 4f electrons held in the core, so their moment and levels are left out. Its PAW file is pslibrary's, regenerated with an added f projector that was set by agreement with VASP."], "caution": "Some of these results are doubtful; see the notes after them.", "values": {"sites": {"Tm": {"Vzz_1e21_V_per_m2": null}, "Ni": {"Vzz_1e21_V_per_m2": -0.74, "asymmetry": 0.06, "Vzz_axis": "along c", "isotope": "61Ni", "quadrupole_coupling_size_MHz": 2.89, "highest_NQR_line_MHz": 1.44}, "C": {"Vzz_1e21_V_per_m2": -2.61, "asymmetry": 0.24}}}, "structure": {"cell": {"a": 3.496, "b": 4.463, "c": 5.932}, "sites": [["Tm", "2a", 0, 0, 0], ["Ni", "2b", 0.5, 0, 0.3909], ["C", "4e", 0.5, 0.1535, 0.7005]], "relaxed_in": "r²SCAN", "starting_structure": "a calculated one from the Materials Project"}, "ground_state": {"method": "r²SCAN", "program": "our DFT code", "energy_above_hull_meV_per_atom": 0, "magnetic_order_without_4f_moments": "none"}, "notes_on_the_results": {"notes": ["In 10²¹ V/m², Vzz comes out as −4.1 (asymmetry 0.48) at Tm. That isn't given as a value, since the 4f electrons are frozen as a round shell, which leaves out their own gradient.", "By Löwdin's projections, Ni's d orbitals hold 8.70 electrons, and dxy + dx²−y² − (dxz + dyz)/2 − dz² is +0.15, with z along the axis of Vzz. These counts move charge from anions to cations, so they compare only between sites with like neighbours, and to about 0.03 electron. A positive imbalance makes Vzz more positive, but uneven p orbitals, which aren't counted, often outweigh it.", "At C, a coarser mesh of k-points may change the gradient by up to a quarter, or by 0.04 × 10²¹ V/m² where it is small."]}, "run_times": {"this_property": ["Our DFT code, r²SCAN single point with electric field gradients, 2 runs (4 atoms): 19 s (8,424 k-points) and 31 s (21,250 k-points) on 16 vCPUs.", "Our DFT code, r²SCAN single point (4 atoms, 4,500 k-points): 36 s on 4 vCPUs (AMD EPYC).", "Together these used 16 vCPU-minutes."]}}